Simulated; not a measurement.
{"formula": "ScRhAgAu", "space_group": "Pmmm", "property": "orbital make-up of the electronic states", "method": {"name": "r²SCAN, with Löwdin's projections of the states", "program": "our DFT code", "known_error": "In our tests on 61 crystals, our DFT code and VASP agreed within 0.05 eV on a centre and 1 point on a share nine times in ten, but another choice of orbitals often changes a share by 10 to 60% of itself, and typically moves a centre by 0.1 eV, or by 0.3 for an early metal's d and 0.7 for a metal's p."}, "notes": ["Our DFT code projects the states on free atoms' orbitals, made orthogonal by Löwdin's method, and our own script averages over energy, so counts and shares are approximate.", "A shell's centre is the mean energy of the middle 80% of its filled states, over all its element's atoms, and its marks are the means around their 10% and 90% points. Its count includes its share of the bonds, so a formally empty shell has one too.", "Energies are from the Fermi level, and states are counted down to −12 eV, or −17 for Sc 3d. A shell may have gaps between its marks, so its centre is a mean and needn't be a level. Weight in a distant band can pull a mark far out, and the centre too.", "Densities of states are of both spins, and are converged to about 5%, except beside narrow peaks and in dips. Those at the Fermi level are averaged over about 0.1 eV, so beside a steep edge they take in its tail.", "The d shell of Sc is wide enough to take in part of the neighbours' states, so its weight in the filled states and at the Fermi level can be too high.", "These states are calculated without spin–orbit coupling, which would split Au 5d."], "caution": "Some of these results are doubtful; see the notes after them.", "structure": {"cell": {"a": 3.873, "b": 3.982, "c": 4.289}, "sites": [["Sc", "1a", 0, 0, 0], ["Rh", "1f", 0.5, 0.5, 0], ["Ag", "1g", 0, 0.5, 0.5], ["Au", "1d", 0.5, 0, 0.5]], "relaxed_in": "r²SCAN", "starting_structure": "a calculated one from the Alexandria database"}, "values": {"filled_shells": {"Sc 3d": {"electrons_per_atom": 1.8, "centre_eV": -3.09, "lower_mark_eV": -6.2, "upper_mark_eV": -0.9}, "Rh 4d": {"electrons_per_atom": 8.6, "centre_eV": -2.34, "lower_mark_eV": -4.7, "upper_mark_eV": -1.3}, "Ag 4d": {"electrons_per_atom": 9.8, "centre_eV": -5.5, "lower_mark_eV": -6.7, "upper_mark_eV": -3.7}, "Au 5d": {"electrons_per_atom": 9.6, "centre_eV": -5.35, "lower_mark_eV": -6.6, "upper_mark_eV": -3.4}}, "states_at_the_fermi_level_per_eV_per_atom": 0.13, "mean_states_per_eV_per_atom_in_ranges_from_the_fermi_level": {"−1.5 to 0 eV": 0.42, "−0.3 to 0 eV": 0.11, "0 to 0.3 eV": 0.15, "0 to 1.5 eV": 0.77}, "shares_at_the_fermi_level_percent": {"Sc 3d": 21, "Rh 4d": 10, "Ag 4d": 5, "Au 5d": 4, "the rest": 60}, "states_at_the_fermi_level_per_eV_per_atom_of_its_element": {"Sc 3d": 0.11, "Rh 4d": 0.05, "Ag 4d": 0.026, "Au 5d": 0.021}}, "ground_state": {"method": "r²SCAN", "program": "our DFT code", "energy_above_hull_meV_per_atom": 37, "magnetic_order": "none"}, "notes_on_the_results": {"notes": ["Within 1.5 eV of the Fermi level the density of states, per eV and atom and averaged over about 0.1 eV, is highest (1.57) at +1.45 eV. Within 1.5 eV of the Fermi level it is lowest (0.10) at −0.20 eV.", "The rest of the states lies in shells that aren't named, such as most elements' outer s, or in no orbital, as between the atoms. At the Fermi level it is so large that the named shells are a poor description. Most metals' empty p shells aren't projected on, so their neighbours' counts and shares take in part of that weight."]}, "run_times": {"this_property": ["Our DFT code, r²SCAN single point with density of states (4 atoms, 648 k-points, 4,335-point k-mesh for the density of states): 37 s on 4 vCPUs (AMD EPYC)."]}}